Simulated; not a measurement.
{"step": "Cu(hfac)2* → Cu(hfac)* + hfac*", "covered_by": "C2H5*, 7 in the cell, or 3.8 a nm²", "abbreviations": {"hfac": "hexafluoroacetylacetonate, C5HO2F6"}, "face": "θ-CuAl₂(001)", "about": "Part of a network of reactions for the thermal atomic layer deposition of CuAl2 on itself. The slab was cut from the crystal at rev-vdW-DF2's lattice (a = 6.044, c = 4.870 Å), and is 7.1 Å thick, with its lowest 55% of atoms held and Al outermost. In rev-vdW-DF2 it had the lowest surface energy of 29 endings of 9 low-index faces that aren't polar, each in its smallest cell, at chemical potentials midway between those of the film's equilibria with its two neighbouring solids. In rev-vdW-DF2's tests of this slab with Cl, CO and an adatom, a finer k-mesh than the energies' moved an energy of adsorption by up to 0.07 eV (5.8%), a wider cell (where the site was the same) by 0.02 eV (1.8%), and more held layers by 0.10 eV (8.0%), where the percentages are of those energies' mean size. The film is taken to be this form of the crystal, though it may grow in another, or be amorphous.", "method": "Plane-wave PAW DFT in our DFT code. rev-vdW-DF2 made the structures and vibrations, from starts that learned potentials proposed, and r²SCAN+rVV10, optB88-vdW and RPBE are single points on those structures. optB88-vdW is close kin to rev-vdW-DF2, so their agreement shows little. RPBE has no dispersion, so it binds large fragments too weakly, to the slab and to each other. A star marks what is adsorbed. Energies are electronic, with no zero-point energy unless they say so. PET-MAD ran with D3 dispersion. The slab is Al80Cu30, with its lowest 60 atoms held, in a cell of 1.83 nm² by 25 Å, with a dipole correction. Its k-mesh is 2×2 shifted for structures and 3×3 for energies, which are extrapolated from a Gaussian smearing of 0.2 eV. Each energy had a search for lower electronic states. rev-vdW-DF2's also tested for a magnet, and the other methods have spin only where it found one. In a bond or a structure the slab's atoms are marked (s) and the layer's (l), and z is from the slab's highest atom under the layer alone. Atoms count as bonded within 1.22 times the sum of their covalent radii plus 0.1 Å, and hollows of different stacking aren't told apart. Wavenumbers are with the slab held still, so by the reduced mass the stretch of a bond to one of its atoms is too low, by up to about half where that atom is much the lighter. The layer is held still too, so the stretch of a heavy atom's bond to one of its light atoms can be several times too low. The layer's copies are spectators, and whatever the equation names is added to them. Every structure has that same count, which stay whole on the slab but are arranged anew, and its energy is taken against the layer alone, as its own search arranged it, which needn't be the lowest way. What is added can squeeze the spectators into the rest of a small cell, which can cost more than on a wide face at this coverage. Only a metal atom that is added, bare or in a complex, may bond to spectators, and not if one of its ligands is their like. Any other bond to one counts as another species, and so as another step. Whether such a layer would form, or last at a process's temperature, isn't tested here. Each reactant and product is at its lowest found, in a cell of its own with the whole layer. But Cu(hfac)2* was sought by landing the free molecule, so a lower form may lie behind a barrier. A path may pass through such a form, and the values still count from the given one.", "the_layer_alone_in_rev-vdW-DF2": {"copies_by_their_bonds": {"C to 1 Al": 7}}, "search": "The learned potential PET-MAD began 32 scans, tried tops in 80 further arrangements of the spectators, and refined the lowest. DFT tried 3 of its lowest paths, and a lower one may exist. Moves between sites, of the spectators too, are taken to be faster than the step.", "known_errors": ["Against 15 barriers of small molecules on Ru, Rh, Ir and NiAl, derived from measurements (three are those of functionals that match molecular beams, one of them RPBE), the mean absolute error was 0.41 eV (46% of the mean size) in rev-vdW-DF2, 0.50 (55%) in r²SCAN+rVV10, 0.35 (39%) in optB88-vdW and 0.16 (18%) in RPBE. On average rev-vdW-DF2 put the 7 from the gas 0.56 eV (77%) too low, the 5 splittings on the surface 0.29 eV (31%) too low and the 3 recombinations 0.28 eV (22%) too high. In rev-vdW-DF2, 29 differences between them of over 0.2 eV (0.87 on average) were 58% off, and 86% had the right sign. So rev-vdW-DF2 missed our pass mark (0.2 eV and 25%, with differences under 50% off and 85% right in sign). RPBE met it. Trends between faces are barely tested. No measured case had a halogen, a precursor or a large ligand, or was on Mo or a silicide.", "In all 26 whole reactions that were checked against tabulated enthalpies (of metal halides, carbonyls and RuO₄), all four methods put the way from the gaseous precursor to the film too far uphill, by a mean 1.6 to 1.9 eV a molecule (47% to 57% of the mean size). Their spread doesn't show this error, and how it's shared among the steps is unknown.", "That check is of clean faces. Among spectators only two values were checked, water's binding among O on Ru and CO's barrier to burning among O on Rh (with 0.44 of a layer, against the measured 0.5), and the mean absolute error was 0.18 eV (20% of the mean size) in rev-vdW-DF2, 0.33 (37%) in r²SCAN+rVV10, 0.18 (21%) in optB88-vdW and 0.27 (30%) in RPBE. These are too few for a pass.", "A lower arrangement may exist. A fragment that is no step's reactant has seldom had such a start.", "Of 161 random states and tops on covered faces, a search twice as long from another seed found one lower by over 0.1 eV for 29 (18%), by 1.12 eV at most, and only a higher one for 25. It found one for 1 of the 2 that had none.", "In 14 random cases with no spin in the narrower cells, VASP's r²SCAN+rVV10 gave the saddles' heights over their two ends within 0.008 eV of this program's on average (1.0% of their mean size), and 0.04 eV at worst."], "outcome": "The top is a saddle that was converged on DFT's forces, with a negative curvature along its mode. DFT relaxations from its two sides gave the structures before and after it. Those could stop at 0.05 eV/Å, so either may be a shelf and no true minimum.", "top_above_the_reactants_eV": {"covered": {"rev-vdW-DF2": 0.3, "r²SCAN+rVV10": 0.38, "optB88-vdW": 0.27, "RPBE": 0.27, "range": "0.11 eV, 36% of their mean size (0.11 eV without RPBE)"}, "clean": {"r²SCAN+rVV10": 0.54, "optB88-vdW": 0.29, "RPBE": 0.29}}, "top_above_the_free_molecule_eV": {"covered": {"rev-vdW-DF2": -3.97, "r²SCAN+rVV10": -4.63, "optB88-vdW": -4.68, "RPBE": 1.08, "range": "5.76 eV, 160% of their mean size (0.71 eV without RPBE)", "signs": "differ, but only by RPBE's"}, "clean": {"r²SCAN+rVV10": -5.96, "optB88-vdW": -6.31, "RPBE": -2.99}}, "rise_of_the_top_from_the_clean_face_eV": {"r²SCAN+rVV10": 1.33, "optB88-vdW": 1.63, "RPBE": 4.07, "signs": "agree"}, "entrance": "PET-MAD pressed the molecule through the layer onto the slab and lifted it off in several ways, and DFT relaxed only the highest point of the lowest one or two, with the height of its centre held and springs that keep its bonds from stretching far, which can raise it. A point whose layer then moved by over 0.8 Å is passed over, so the easiest way in may be lower. It lay 5.5 Å from the slab, and at -0.30 eV against the free molecule in rev-vdW-DF2. So no clear barrier over the gas was seen, but the potential may hide one further in. The layer moved by up to 0.5 Å in that relaxation, so a point further in may lie higher.", "rates": {"about": "By transition-state theory, at kT/h over the highest in free energy of the top and the two sides, with no tunnelling, diffusion or count of equivalent paths. Where two fragments meet, a constant is per site, and is to be multiplied by both coverages. The adsorbate's atoms vibrate harmonically on a rigid slab, with imaginary modes and those under 50 cm⁻¹ raised to that, which understates the entropy of what is loosely bound. They leave out the layer's own vibrations and the entropy of its arrangements. The products apart have no energy here, so no rise to them is counted.", "°C": [200, 300, 400], "forward": {"rev-vdW-DF2_zero_point_change_to_the_top_eV": 0.02, "rev-vdW-DF2_prefactor_over_the_top_at_300_°C_per_s": "6.1e+11", "log10_rate_constant_per_s": {"rev-vdW-DF2": [8.4, 8.9, 9.3], "r²SCAN+rVV10": [7.6, 8.3, 8.8], "optB88-vdW": [8.7, 9.3, 9.6], "RPBE": [8.8, 9.3, 9.6], "range": [1.2, 1.0, 0.8], "range_without_RPBE": [1.1, 1.0, 0.8]}}, "from_the_gas": {"about": "Of an ideal gas that is trapped at every collision, and then either leaves or takes this step, on 15 sites a nm². It assumes a free way to where the path begins, which may be a ready hole in the layer, so the real chance may be orders of magnitude lower.", "collisions_per_site_and_s_at_10_Pa": [3700.0, 3400.0, 3100.0], "log10_chance_per_collision_if_the_way_in_is_free": {"rev-vdW-DF2": [0.0, 0.0, 0.0], "r²SCAN+rVV10": [0.0, 0.0, 0.0], "optB88-vdW": [0.0, 0.0, 0.0], "RPBE": [-21.4, -19.4, -18.0], "range": [21.4, 19.4, 18.0], "range_without_RPBE": [0.0, 0.0, 0.0]}}}, "in_rev-vdW-DF2": {"apart": {"Cu(hfac)2*": "Cu to 4 Al and 1 Cu; O to 1 Al (×3); C to 1 Al (×2); O to 2 Al; F to 1 Al"}, "along_the_path": {"before": {"eV_against_the_top_on_the_structures_mesh": -0.17, "parting_Cu1–O16_Å": 2.04, "bonded": "Cu to 3 Al and 1 Cu; O to 1 Al (×2); C to 1 Al (×2); O to 2 Al (×2); F to 1 Al"}, "top": {"eV_against_the_top_on_the_structures_mesh": 0.0, "parting_Cu1–O16_Å": 2.67, "bonded": "Cu to 2 Al and 1 Cu; O to 1 Al (×2); C to 1 Al (×2); O to 2 Al (×2); F to 1 Al"}, "after": {"eV_against_the_top_on_the_structures_mesh": -1.14, "parting_Cu1–O16_Å": 5.23, "bonded": "Cu to 5 Al and 2 Cu; O to 1 Al (×2); C to 1 Al (×2); O to 2 Al (×2); F to 1 Al"}}, "at_the_top": {"bonds_to_the_slab_Å": {"Cu1–Al(s)": [2.33, 2.5], "Cu1–Cu(s)": [2.51], "O2–Al(s)": [1.82], "C6–Al(s)": [2.13], "O7–Al(s)": [1.82, 1.96], "F10–Al(s)": [2.24], "O16–Al(s)": [1.82], "C20–Al(s)": [2.18], "O21–Al(s)": [1.85, 1.94]}, "own_bonds_Å": {"Cu1–O2": 2.11, "O2–C3": 1.36, "C3–C4": 1.34, "C4–C6": 1.49, "C6–O7": 1.48, "C6–C8": 1.52, "C8–F9": 1.34, "C8–F10": 1.4, "C8–F11": 1.35, "C3–C12": 1.52, "C12–F13": 1.35, "C12–F14": 1.36, "C12–F15": 1.35, "O16–C17": 1.34, "C17–C18": 1.35, "C18–C20": 1.49, "C20–O21": 1.5, "C20–C22": 1.53, "C22–F23": 1.38, "C22–F24": 1.36, "C22–F25": 1.35, "C17–C26": 1.52, "C26–F27": 1.35, "C26–F28": 1.36, "C26–F29": 1.36}, "bader_charge_e": "not given, as its basins were doubtful", "work_function_eV": {"the_layer_alone": 4.27, "with_it": 4.69}, "wavenumbers_cm-1": "55i 53 55 61 66 71 83 84 101 106 108 112 120 124 140 141 145 151 151 163 182 184 206 235 244 256 261 283 291 304 321 367 372 383 383 431 455 464 468 488 493 510 511 517 525 558 562 596 601 620 626 655 659 678 685 736 736 751 784 818 828 829 858 917 920 964 1002 1023 1041 1049 1067 1087 1093 1099 1108 1115 1131 1159 1185 1242 1248 1335 1341 1627 1642 3111 3118", "to_the_nearest_spectators_Å": ["Cu1–H(l) 2.29", "C17–H(l) 2.30", "F14–H(l) 2.32"], "structure_Å": "Cu1 0.00 0.00 0.54; O2 1.86 0.16 1.53; C3 2.36 0.67 2.68; C4 3.26 1.67 2.75; H5 3.66 1.91 3.73; C6 3.55 2.63 1.65; O7 2.39 2.62 0.73; C8 3.58 3.96 2.38; F9 4.58 4.01 3.26; F10 3.76 5.05 1.52; F11 2.43 4.24 3.03; C12 1.86 0.02 3.97; F13 2.08 0.82 5.04; F14 2.45 -1.17 4.26; F15 0.54 -0.21 3.89; O16 -1.37 1.99 1.69; C17 -1.96 2.63 2.71; C18 -2.51 3.86 2.67; H19 -3.00 4.22 3.57; C20 -2.28 4.88 1.61; O21 -1.15 4.46 0.72; C22 -1.75 6.07 2.42; F23 -1.26 7.08 1.62; F24 -0.71 5.74 3.23; F25 -2.70 6.61 3.20; C26 -1.88 1.91 4.05; F27 -1.99 0.56 3.94; F28 -0.68 2.16 4.64; F29 -2.84 2.33 4.91; Cu(s) 0.17 1.59 -1.40; Al(s) -1.97 -0.13 -0.68; Al(s) 2.26 0.85 -0.11; Al(s) 4.87 2.29 0.01; Al(s) 1.62 3.48 -0.67; Al(s) 3.91 5.80 -0.59; Al(s) -1.51 2.69 0.02; Al(s) -3.68 5.19 -0.03; Al(s) -0.67 5.60 -0.65; H(l) 0.00 -1.80 1.96; H(l) -3.59 1.03 2.45; H(l) 4.59 -1.48 3.41"}}, "notes": ["Past the top further bonds part, to give Cu* + 2 hfac*, so the path doesn't end at the equation's products.", "In RPBE the reactant lies above the free molecule at this structure, so barriers and rates from that state mean little there."], "doubts": ["Some of these results are doubtful; see the notes after them."], "notes_on_the_results": {"doubts": ["Cu(hfac)2*, with the layer, moves an atom of the slab by about 1.04 Å, so it doesn't simply lie on the face as that was cut.", "On PET-MAD 41 of 112 starts of Cu(hfac)2* on the clean face broke up, so it may split as it lands. Its state is only the lowest that stayed whole.", "The top, with the layer, moves an atom of the slab by about 1.02 Å, so it doesn't simply lie on the face as that was cut."]}, "run_times": ["a search for a fragment's layers with the learned potential PET-MAD (250 atoms): 13,438 s on 16 vCPUs (AMD EPYC).", "anneals by molecular dynamics, and relaxations with a learned potential, and not DFT (159 atoms): 118 s on one shared H100.", "relaxations with a learned potential, and not DFT (159 atoms): 2 s on one shared H100.", "rev-vdW-DF2 relaxation of a slab in our DFT code, 5 runs (159 atoms): 131 to 1,010 s each on 16 vCPUs (AMD EPYC, Intel Xeon).", "rev-vdW-DF2 single point on a slab in our DFT code, with a search for lower electronic states, 3 runs (159 to 188 atoms): 48 to 503 s each on 16 vCPUs (AMD EPYC, Intel Xeon).", "a search for a fragment's poses with the learned potential PET-MAD (139 atoms): 3,090 s on 16 vCPUs (AMD EPYC).", "a search for a step's saddles with the learned potential PET-MAD, 2 runs (139 to 188 atoms): 2,222 to 4,015 s each on 16 vCPUs (AMD EPYC, Intel Xeon).", "a search for a fragment's poses among spectators with the learned potential PET-MAD (188 atoms): 3,205 s on 16 vCPUs (Intel Xeon).", "rev-vdW-DF2 search for a saddle and its ends in our DFT code, with the learned potential PET-MAD choosing the steps (188 atoms): 2,684 s on 16 vCPUs (AMD EPYC).", "r²SCAN+rVV10 single point on a slab in our DFT code, with a search for lower electronic states, 2 runs (159 to 188 atoms): 223 to 1,069 s each on 16 vCPUs (AMD EPYC, Intel Xeon).", "optB88-vdW single point on a slab in our DFT code, with a search for lower electronic states, 2 runs (159 to 188 atoms): 139 to 147 s each on 16 vCPUs (AMD EPYC).", "RPBE single point on a slab in our DFT code, with a search for lower electronic states, 2 runs (159 to 188 atoms): 78 to 116 s each on 16 vCPUs (AMD EPYC).", "rev-vdW-DF2 force constants of an adsorbate by finite differences in our DFT code, 5 runs (188 atoms): 905 to 1,336 s each on 16 vCPUs (AMD EPYC)."]}